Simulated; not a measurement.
{"formula": "BaCa2PtO5", "space_group": "Immm", "property": "infrared spectrum", "method": {"name": "r²SCAN, from the harmonic vibrations at Γ and the Born charges", "program": "dft", "known_error": "In our tests of r²SCAN on 200 measured infrared and Raman lines of 41 crystals, half of the frequencies were within 1.6% and nine in ten within 7%, soft ones worst, but no intensity was compared with a measurement."}, "notes": ["By symmetry, the optical modes are 3Ag + B1g + 2B2g + 3B3g, seen in Raman spectra alone; 5B1u + 5B2u + 4B3u, seen in infrared spectra alone; and Au, seen in neither.", "Only a few kinds of bond are examined in naming a mode's motion, so it may also stretch others.", "The lines are at their harmonic, transverse frequencies, and a negative one is imaginary. Stability away from Γ wasn't calculated. Intensities are areas, averaged over directions and for a mole of the formula as it's written. A relative one has the largest as 100, and is null where symmetry forbids the line. Brackets give the direction of the field that is absorbed. Only the main shares of the kinetic energy are given.", "The values leave out spin–orbit coupling."], "caution": "Some of these results are doubtful; see the notes after them.", "structure": {"cell": {"a": 3.919, "b": 5.79, "c": 11.159}, "sites": [["Ba", "2a", 0, 0, 0], ["Ca", "4j", 0.5, 0, 0.2876], ["Pt", "2c", 0.5, 0.5, 0], ["O", "2d", 0.5, 0, 0.5], ["O", "8l", 0, 0.2346, 0.3639]], "relaxed_in": "r²SCAN", "starting_structure": "a calculated one from the Alexandria database"}, "values": {"infrared_active_lines": 14, "strongest_line_cm-1": null, "as_calculated_for_the_unstable_structure": {"strongest_line_cm-1": 691, "its_intensity_km_per_mol": 2158, "total_intensity_km_per_mol": 7461, "highest_polar_longitudinal_frequency_cm-1": 818, "lines": [{"frequency_cm-1": -272, "symmetry": "B2u (∥ b)", "relative_intensity": 4, "raman_active": false, "kinetic_energy": "O 94%"}, {"frequency_cm-1": -38, "symmetry": "B1u (∥ c)", "relative_intensity": 0, "raman_active": false, "kinetic_energy": "O 47%, Pt 29%, Ba 24%"}, {"frequency_cm-1": 67, "symmetry": "B3u (∥ a)", "relative_intensity": 4, "raman_active": false, "kinetic_energy": "Ba 72%, Pt 16%"}, {"frequency_cm-1": 127, "symmetry": "B2u (∥ b)", "relative_intensity": 8, "raman_active": false, "kinetic_energy": "Ba 71%, Pt 18%"}, {"frequency_cm-1": 133, "symmetry": "B1u (∥ c)", "relative_intensity": 6, "raman_active": false, "kinetic_energy": "Ba 47%, O 46%"}, {"frequency_cm-1": 148, "symmetry": "B3g", "relative_intensity": null, "raman_active": true, "kinetic_energy": "O 99%"}, {"frequency_cm-1": 160, "symmetry": "B3u (∥ a)", "relative_intensity": 15, "raman_active": false, "kinetic_energy": "Ca 77%, Pt 20%"}, {"frequency_cm-1": 177, "symmetry": "B2u (∥ b)", "relative_intensity": 8, "raman_active": false, "kinetic_energy": "Ca 77%, Pt 18%"}, {"frequency_cm-1": 179, "symmetry": "B2g", "relative_intensity": null, "raman_active": true, "kinetic_energy": "Ca 100%"}, {"frequency_cm-1": 247, "symmetry": "B1g", "relative_intensity": null, "raman_active": true, "kinetic_energy": "O 100%"}, {"frequency_cm-1": 250, "symmetry": "B2u (∥ b)", "relative_intensity": 5, "raman_active": false, "kinetic_energy": "O 90%"}, {"frequency_cm-1": 257, "symmetry": "B2g", "relative_intensity": null, "raman_active": true, "kinetic_energy": "O 100%"}, {"frequency_cm-1": 268, "symmetry": "Ag", "relative_intensity": null, "raman_active": true, "kinetic_energy": "Ca 99%"}, {"frequency_cm-1": 277, "symmetry": "Au", "relative_intensity": null, "raman_active": false, "kinetic_energy": "O 100%"}, {"frequency_cm-1": 282, "symmetry": "B3g", "relative_intensity": null, "raman_active": true, "kinetic_energy": "Ca 99%"}, {"frequency_cm-1": 310, "symmetry": "B1u (∥ c)", "relative_intensity": 27, "raman_active": false, "kinetic_energy": "Ca 79%"}, {"frequency_cm-1": 315, "symmetry": "B3u (∥ a)", "relative_intensity": 26, "raman_active": false, "kinetic_energy": "O 83%, Pt 16%"}, {"frequency_cm-1": 366, "symmetry": "B1u (∥ c)", "relative_intensity": 25, "raman_active": false, "kinetic_energy": "O 87%"}, {"frequency_cm-1": 376, "symmetry": "Ag", "relative_intensity": null, "raman_active": true, "kinetic_energy": "O 99%"}, {"frequency_cm-1": 510, "symmetry": "B2u (∥ b)", "relative_intensity": 69, "raman_active": false, "kinetic_energy": "O 88%", "motion": "stretches Pt–O"}, {"frequency_cm-1": 555, "symmetry": "B1u (∥ c)", "relative_intensity": 49, "raman_active": false, "kinetic_energy": "O 94%", "motion": "stretches Pt–O"}, {"frequency_cm-1": 601, "symmetry": "B3g", "relative_intensity": null, "raman_active": true, "kinetic_energy": "O 99%", "motion": "stretches Pt–O"}, {"frequency_cm-1": 632, "symmetry": "Ag", "relative_intensity": null, "raman_active": true, "kinetic_energy": "O 100%", "motion": "stretches Pt–O"}, {"frequency_cm-1": 691, "symmetry": "B3u (∥ a)", "relative_intensity": 100, "raman_active": false, "kinetic_energy": "O 92%", "motion": "stretches Pt–O"}]}}, "ground_state": {"method": "r²SCAN", "program": "dft", "energy_above_hull_meV_per_atom": 33, "magnetic_order": "none"}, "notes_on_the_results": {"notes": ["No line or strength counts as a value, since the structure is unstable.", "The Born charges, as means over directions and each element's atoms, are 2.79 for Ba, 2.56 for Ca, 3.53 for Pt and −2.29 for O. A line's dipole needn't follow from the mean Born charges, since their principal values run from 1.88 to 3.51 for Ba, from 2.22 to 3.20 for Ca, from 2.75 to 4.90 for Pt and from −5.75 to −1.37 for O.", "An imaginary frequency means that in r²SCAN the crystal would distort along that vibration. Moving the atoms along the vibration at 272i cm⁻¹ would lower the space group to Imm2.", "The remaining notes are on the crystal's structure and ground state.", "In r²SCAN, a gap as narrow as this crystal's is often half the real one, or less."]}, "run_times": {"this_property": ["r²SCAN DFPT Γ-point phonons, permittivity and Born charges with their ground state (9 atoms, 192 k-points, 768-point k-mesh for the density and further k-points of its own for the field's response): 73 s on 16 vCPUs (Intel Xeon)."]}}